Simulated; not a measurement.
{"formula": "LiGaW2O8", "space_group": "P2/c", "property": "point defect", "of": {"defect": "Nb on W's site"}, "method": {"name": "HSE06 supercell at one k-point, with the atoms held where r²SCAN left them after a search in PBEsol, and corrected for its size", "program": "VASP 6.6.1, with our DFT code for the band gap and the permittivities, and pydefect 0.10.1 for the correction"}, "notes": ["Charges from +3 to −1 were calculated, in a supercell of 96 atoms whose images lie 10.9 Å apart. There, at one mean-value k-point, away from Γ, VASP relaxed 15 defect structures with PBEsol, and then, with r²SCAN, the best at each charge that the defect held. A relaxation stops, often at its first step in the second functional, once it is predicted to gain under 4 meV more in the first or 8 meV in the second, and that gain is counted. One that runs out of steps may have up to 50 meV left. The size correction (after Kumagai and Oba) uses a static permittivity of 13 to 21 by axis.", "Where Nb has a partly filled d or f shell, its levels are less sure, since its structures and spins come from semilocal functionals, and a hybrid too can misplace such a shell.", "Only the nearest neighbours are listed, so longer bonds may be left out.", "In such a compound of W, HSE06's gap may be too wide as well as too narrow, and the levels' depths err with it.", "The remaining notes are on the crystal's structure and ground state.", "A real form can lie above another if it is made at high pressure or temperature. DFT can also misrank two forms, as r²SCAN puts rutile above anatase, and hcp Co above bcc.", "In a wide-gap oxide of Ti, V, Nb, Ta, Mo or W, the gap in r²SCAN is typically 0 to 15% below the measured edge of absorption, by our tests."], "caution": "Some of these results are doubtful; see the notes after them.", "values": {"host_band_gap_eV": 4.68, "stable_charges": null, "transition_levels": [{"charges": "+2/-1", "above_valence_band_eV": null, "below_conduction_band_eV": null}]}, "structure": {"cell": {"a": 9.3, "b": 5.665, "c": 4.884, "beta": 90.41}, "sites": [["Li", "2e", 0, 0.16, 0.25], ["Ga", "2f", 0.5, 0.1681, 0.25], ["W", "4g", 0.2498, 0.316, 0.7429], ["O", "4g", 0.1278, 0.1203, 0.6007], ["O", "4g", 0.1524, 0.4005, 0.0589], ["O", "4g", 0.3698, 0.3799, 0.426], ["O", "4g", 0.3861, 0.1186, 0.9105]], "relaxed_in": "r²SCAN", "starting_structure": "a calculated one from the Materials Project"}, "ground_state": {"method": "r²SCAN", "program": "our DFT code", "energy_above_hull_meV_per_atom": 7, "magnetic_order": "none"}, "notes_on_the_results": {"notes": ["VASP then ran HSE06 on five of the defect's structures and on the perfect cell, with the atoms held. Those are the states that were stable in r²SCAN or might become so, with any other spin that lay lowest in PBEsol but that neither of the two could hold, and the hybrid hasn't tested any other charge. The valence-band top is the perfect cell's highest level, moved by r²SCAN's step from its k-point to the true top, and the gap of 4.7 eV is HSE06's by our DFT code. These values leave out spin–orbit coupling, which narrows the ground state's gap by 0.02 eV.", "The study in r²SCAN has these doubts. The closed shell at a charge of +1 came out unstable beside a stable open one, from whose structure it wasn't started. So a lower form or spin of it may have been missed, and its energy and levels aren't settled. The hybrid ran only on its structures, so a level beside a charge of +1 isn't settled here either.", "As the Fermi level rises through the gap, the defect's charge seems to go from +2 to −1. (+2/−1) isn't settled, and came out 1.16 eV above the valence-band top and 3.52 eV below the conduction-band bottom. It takes more than one electron at once (negative U), and there the charge +1 lies 0.28 eV higher and 0 lies 0.20 eV higher.", "Counting from the valence-band top, the study from r²SCAN's energies, in the same gap, has (+2/0) at 1.07 eV; (0/−1) at 1.09 eV. Not all of that study's levels are settled.", "At a charge of −1, it has 5 O at 1.78 to 2.14 Å, where W had 5 O at 1.73 to 2.05 Å. At a charge of +2, with one unpaired electron and 93% of the atoms' spin on two O, it has 5 O at 1.84 to 2.10 Å, where W had 5 O at 1.73 to 2.05 Å (of which 1 O is now 2.24 Å away), and lies 0.5 Å off the site, and 2 O atoms have moved 0.8 to 0.9 Å off their sites, and two O have formed a bond of 1.34 Å.", "At a charge of +2, HSE06 leaves a force of 1.3 eV/Å, net of any in the perfect cell, on an atom, so that state might gain up to some tenths of an eV by relaxing.", "The remaining notes are on the crystal's structure and ground state.", "The crystal lies 7 meV per atom above another structure of this formula, one built by analogy with a form of LiInW₂O₈, in space group C2/c."], "on_the_method": {"known_error": "Only two deep acceptors' levels were checked, which were 0.06 and 0.13 eV deeper than measured."}}, "run_times": {"this_property": ["Our DFT code, r²SCAN single point (24 atoms, 36 k-points): 10 s on 4 vCPUs (AMD EPYC).", "Our DFT code, HSE06 single point with band energies (24 atoms, 24 k-points, bands at 5 k-points): 92 s on 16 vCPUs (AMD EPYC).", "Our DFT code, r²SCAN single point with band energies (24 atoms, 72 k-points, bands at 4 k-points): 18 s on 4 vCPUs (AMD EPYC).", "Our DFT code, r²SCAN DFPT Γ-point phonons, permittivity and Born charges with their ground state (24 atoms, 36 k-points, further k-points of its own for the field's response): 53 s on 16 vCPUs (AMD EPYC).", "pydefect, finite-size charge corrections, 20 runs: 2 to 3 s each on 4 vCPUs, summing to 41 s.", "Its runs, timed or not, include those on the perfect crystal, and the semilocal search for the defect's structures."]}}